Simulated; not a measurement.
{"formula": "GdErH2I4", "space_group": "P-6m2", "property": "magnetic ground state among collinear orders", "method": {"name": "r²SCAN+rVV10", "program": "our DFT code", "known_error": "On compounds whose moments are Gd's in our tests, it told rightly whether a magnet has a net moment or is an antiferromagnet in 74 of 88, and gave a net moment to 14 of the 68 antiferromagnets. Its competing phases and elements may have used any of our builds. Put on one zero, their energies agreed within 0.13 meV per atom in nine of ten, but about one magnetic run in fifty ended in another state."}, "notes": ["The moments are spins alone, and a site's is that within a sphere whose radius is about 0.4 of its atom's shortest bond.", "Er is calculated as trivalent, with its 4f electrons held in the core, so their moment and levels are left out. Its PAW file is pslibrary's, regenerated with an added f projector that was set by agreement with VASP.", "The ground state leaves out spin–orbit coupling, which may narrow its gap.", "The gap in r²SCAN+rVV10 is usually too narrow, but the 4f levels that are left out, above all Pr's and Tb's, can really lie inside a wide gap, and make the real one narrower still.", "The nearest spins form triangles, whose three spins can't all be opposed. So a non-collinear order, which this search leaves out, may be lower."], "caution": "Some of these results are doubtful; see the notes after them.", "structure": {"cell": {"a": 3.978, "c": 15.422}, "sites": [["Gd", "1a", 0, 0, 0], ["Er", "1b", 0, 0, 0.5], ["H", "1c", "1/3", "2/3", 0], ["H", "1f", "2/3", "1/3", 0.5], ["I", "2h", "1/3", "2/3", 0.3653], ["I", "2i", "2/3", "1/3", 0.1385]], "relaxed_in": "r²SCAN+rVV10", "starting_structure": "a calculated one from the Open Quantum Materials Database"}, "values": {"magnetic_order_without_the_4f_moments_of_Er": "antiferromagnetic", "kind_of_order_is_decided_in_this_method": true, "net_moment_without_the_4f_moments_of_Er_μB_per_formula_unit": 0.0, "site_moments_without_the_4f_moments_of_Er_μB": {"Gd": [6.89, -6.89]}, "list_of_orders": [{"order": "the ground state's order (spins opposed in 2/3 of the Gd–Gd pairs at 3.98 Å, 1/3 at 6.89 Å and all at 15.42 Å)", "energy_meV_per_magnetic_atom": -2.2}, {"order": "spins opposed in 2/3 of the Gd–Gd pairs at 3.98 Å, 2/3 at 6.89 Å and all at 15.42 Å", "energy_meV_per_magnetic_atom": -2.1}, {"order": "spins opposed in 2/3 of the Gd–Gd pairs at 3.98 Å, 2/3 at 6.89 Å and none at 15.42 Å", "energy_meV_per_magnetic_atom": -2.1}, {"order": "parallel spins", "energy_meV_per_magnetic_atom": 0}]}, "ground_state": {"method": "r²SCAN+rVV10", "program": "our DFT code", "energy_above_hull_meV_per_atom": 1}, "notes_on_the_results": {"notes": ["By their coarse meshes of k-points, the list's energies can be several meV off.", "Spins are opposed in 2/3 of the Gd–Gd pairs at 3.98 Å.", "This is the lowest state found from eight collinear starts. The list's distances and energies, per Gd, are from rougher runs with fewer k-points, on the structure relaxed from parallel spins. With the full k-points, and relaxed only where that promised a gain, this state lies 2.2 meV per Gd below parallel spins. Relaxing this order promised next to no gain, so its structure is the one to which the parallel start relaxed. The list leaves out further states, from 0.0 up.", "A further run with spin–orbit coupling gave no result, since in it the electrons did not reach self-consistency."]}}